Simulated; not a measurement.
{"property": "XPS core-level shifts at a defect", "host": "bulk 2H-WSe₂", "formula": "WSe2", "space_group": "P6_3/mmc", "defect": "N on a site of Se next to P on a site of Se", "symbol": "N_Se–P_Se(0)", "charge": 0, "series": ["Core-level shifts of P in bulk 2H-WSe₂", "Core-level shifts of the host's atoms around a guest on a site of Se next to P on a site of Se in bulk 2H-WSe₂"], "method": "Every value is calculated by DFT, and not measured, in the plane-wave PAW program VASP 6.6.1. The cell has 120 sites, on the measured lattice (Schutte et al., Journal of Solid State Chemistry, 1987, doi:10.1016/0022-4596(87)90057-0), with one mean-value k-point, a cutoff of 410 eV and the PAW files N, P_GW, Se_GW and W_sv. The start is the lowest state of this charge in an earlier search of many sites, shapes and spins, in r²SCAN and HSE06. Its relaxation is in the meta-GGA r²SCAN, as a closed shell. That state's bonds, charges and core levels are used to choose at most three atoms, within 5.5 Å of the defect. On that structure, r²SCAN, the screened hybrid HSE06 and the GGA PBEsol give each one's binding energy as the difference of two total energies (ΔSCF), without and with a whole core hole. Its electron leaves the cell, the valence electrons relax, and the atoms and the other core electrons are held. The hole has no spin, and there is no spin–orbit coupling. Such an energy holds a constant of the PAW file, so only its shift is given, from a reference in the same supercell. Our own code aligns each cell with the perfect one by its far atoms' core levels, and takes out the potential of a charged defect's images, as Kumagai and Oba's point charges (Phys. Rev. B 89, 195205) in the crystal's calculated static permittivity. Bader charges are from critic2, with the smooth valence density summed in the whole density's basins, so they can differ from all-electron ones. The warm-ups start from neutral atoms' density, which in a charged cell draws a harmless warning from VASP's mixer (BRMIX).", "definitions": "A positive shift is to a higher binding energy. It's that between two peaks of one sample, with one Fermi level, in the limit of few defects. A defect that moves the Fermi level also moves all the peaks together, which isn't counted. A charged defect's own potential is counted, with no screening by free carriers or by a nearby defect of the other sign. The initial-state part is from the Kohn–Sham core level in the ground state, and the screening part is the rest, which is negative where the electrons screen the hole better than at the reference. The final state is the one that an SCF with a closed shell reached, and there are no satellites, widths or intensities. Few atoms lie beside a dilute defect, so a shift doesn't show that its peak could be seen. A small v is a vacancy.", "lab_check": "This method missed its lab check, whose mark was a mean miss of 25%. On 36 shifts of a host's atom with one or two known bonds changed, r²SCAN's mean miss was 0.63 eV, or 56% of the measured shifts' mean size (59% in HSE06 and 52% in PBEsol). Of the 34 that were measured at 0.3 eV or more, it gave 33 the right sign and 1 almost no shift, but it gave the smaller shift of Si–H in silicon the wrong sign. All are lines of O, C, Si, Ge or As, so no metal's line was checked, and none was measured at a lone defect in a bulk crystal. They are of the same bond at a surface, at an interface or in a film, where its strain, screening and charge differ. Our shift was too large in 13 of the 14 where our defect was charged (mostly O–H), and too small in 15 of the 22 where it was neutral. On 6 shifts between two forms of a guest, mostly in heavily doped or implanted samples, r²SCAN's mean miss was 2.55 eV (89%), with every sign right. Most of that miss is from two shifts in SiO₂ between forms of opposite charge, which it made about 2.5 times too large.", "known_error": "In our tests in r²SCAN, a cell about twice as large moved 35 shifts at 16 charged defects by a mean 0.02 eV (1.5% of their mean size) and at most 0.08, and 12 shifts at 6 neutral ones by a mean 0.04 eV (6%) and at most 0.15, at a deep defect in silicon. A cutoff of 600 eV with harder PAW files for the light elements moved 20 shifts by a mean 0.01 eV (0.7%). Like atoms' core levels in the perfect cells differ by up to 0.04 eV, and mostly by under 0.01, so a shift of under 0.1 eV means little. Searching 61 defects again, with three times the random moves, found a lower state at 7 of their 183 stable charges (4%).", "notes": ["In our tests on a few gas molecules, the frozen core of this PAW file for P made P 2p shifts about 8% larger than all-electron ΔSCF's in PySCF."], "lines": [{"line": "P 2p", "atom": "P1", "which": "the defect's own P", "neighbours_in_r²SCAN": "3 W at 2.40 to 2.43 Å", "Bader_charge_in_r²SCAN_e": -0.57, "against": "the line of P_Se(-1) in the same crystal", "shift_eV": {"r²SCAN": 0.41, "HSE06": 0.45, "PBEsol": 0.38}, "agreement_between_methods": "The three methods agree on the sign. They span 0.07 eV, or 17% of their mean size.", "parts_in_r²SCAN_eV": {"initial_state": 0.61, "screening": -0.2}, "alignment_and_images_included_in_r²SCAN_eV": 0.17, "reference_sites_in_r²SCAN": [{"neighbours": "3 W at 2.44 Å", "Bader_charge_e": -0.59}]}, {"line": "N 1s", "atom": "N2", "which": "the defect's own N", "neighbours_in_r²SCAN": "3 W at 1.98 to 2.01 Å", "Bader_charge_in_r²SCAN_e": -1.23, "against": "the line of N_Se(-1) in the same crystal", "no_value": {"r²SCAN": "With the core hole, the far atoms feel about half of the usual charge or less, by a rough test of ours. So unless a filled defect level is only polarised, the valence band may have given the defect much of an electron, leaving a hole spread over the cell, whose energy this cell can't give."}}, {"line": "W 4f", "atom": "W3", "which": "the W whose bonds the defect changes most, or one of several such, which is on or near a site of its own, 2.0 Å from the nearest part of the defect", "neighbours_in_r²SCAN": "1 N at 1.98 Å, 1 P at 2.43 Å and 4 Se at 2.55 to 2.58 Å", "Bader_charge_in_r²SCAN_e": 1.31, "against": "the line of W in the perfect crystal", "shift_eV": {"r²SCAN": -0.01, "HSE06": 0.05, "PBEsol": -0.02}, "agreement_between_methods": "The three methods agree that it's within 0.1 eV of zero. They span 0.07 eV.", "parts_in_r²SCAN_eV": {"initial_state": 0.0, "screening": -0.01}, "alignment_and_images_included_in_r²SCAN_eV": -0.09, "reference_sites_in_r²SCAN": [{"neighbours": "6 Se at 2.52 to 2.53 Å", "Bader_charge_e": 1.1}]}], "structure_in_r²SCAN": {"shape": "One P lies on a 3-fold site of Se, with 3 W at 2.40 to 2.43 Å. One N lies 0.74 Å from a 3-fold site of Se, with 3 W at 1.98 to 2.01 Å. Those two atoms are 3.27 Å apart.", "largest_force_eV_per_Å": 0.02, "triplet_above_the_closed_shell_at_this_structure_and_k_point_eV": 0.42, "nearest_and_most_shifted_atoms": {"columns": "atom, x, y and z (Å from the defect's middle), Bader charge (e), and initial-state shift (eV; N 1s, P 2p, Se 3d and W 4f) from its own site in the perfect crystal, or for one of the defect's own atoms from its reference", "rows": ["P1 -0.804 1.394 0.301 -0.57 +0.61", "N2 0.805 -1.394 -0.301 -1.23 +0.89", "W3 0.781 0.363 -1.222 +1.31 +0.00", "W4 2.331 -2.285 -1.249 +1.32 +0.10", "W5 -0.724 -2.294 -1.256 +1.32 +0.06", "W6 -2.453 0.510 -1.209 +1.08 -0.26", "W7 -0.841 3.293 -1.191 +1.09 -0.17", "Se8 0.806 -1.408 -3.098 -0.52 -0.16", "Se9 -2.382 -1.387 0.447 -0.55 -0.15", "Se10 -0.825 1.435 -2.902 -0.55 -0.12", "Se11 2.410 1.389 0.444 -0.54 -0.02", "Se12 0.801 4.250 0.477 -0.55 -0.02", "Se13 -4.096 1.438 0.471 -0.55 -0.08", "Se14 4.017 -1.406 0.452 -0.56 -0.05", "Se15 -0.801 -4.185 0.443 -0.55 -0.06", "Se16 2.417 -4.188 0.438 -0.55 -0.05", "Se17 -2.459 -1.406 -2.870 -0.56 -0.11", "Se18 -4.122 1.447 -2.873 -0.56 -0.12"]}, "references": {"N_Se(-1)": "One N lies 0.70 Å from a 3-fold site of Se, with 3 W at 2.02 Å.", "P_Se(-1)": "One P lies on a 3-fold site of Se, with 3 W at 2.44 Å."}, "primitive_cell_Å": ["3.2820 0.0000 0.0000", "-1.6410 2.8423 0.0000", "0.0000 0.0000 12.9600"], "supercell_matrix": [[0, -4, 0], [1, 0, 1], [-5, -3, 0]], "nearest_image_Å": 13.1}, "run_times": ["r²SCAN relaxation in VASP, with core levels and a triplet's single point, 3 runs (120 atoms): 671 to 890 s each on 16 vCPUs (AMD EPYC, Intel Xeon).", "r²SCAN relaxation of the perfect cell in VASP, with core levels (120 atoms): 370 s on 16 vCPUs (AMD EPYC).", "r²SCAN single point in VASP, and its Bader charges in critic2, 4 runs (120 atoms): 210 to 367 s each on 16 vCPUs (AMD EPYC).", "r²SCAN single points without a core hole and with each, in VASP, from a semilocal warm-up, 5 runs (120 atoms): 306 to 1,407 s each on 16 vCPUs (AMD EPYC, Intel Xeon).", "HSE06 single point without a core hole, in VASP, from a semilocal warm-up, 3 runs (120 atoms): 1,404 to 1,777 s each on 16 vCPUs (AMD EPYC).", "HSE06 single point with a core hole, in VASP, from a semilocal warm-up, 5 runs (120 atoms): 1,050 to 1,933 s each on 16 vCPUs (AMD EPYC, Intel Xeon).", "PBEsol single points without a core hole and with each, in VASP, from a semilocal warm-up, 4 runs (120 atoms): 198 to 353 s each on 16 vCPUs (AMD EPYC).", "PBEsol single point without a core hole, in VASP, from a semilocal warm-up (120 atoms): 175 s on 16 vCPUs (AMD EPYC)."]}